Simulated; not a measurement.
{"step": "cyclo[C(CH3)(SiI3)CHCHCHCH]* → cyclo[C(CH3)(SiI2)CHCHCHCH]* + I*", "face": "PtSi(011)", "about": "Part of a network of reactions for the thermal atomic layer deposition of PtSi on itself. The slab was cut from the crystal at rev-vdW-DF2's lattice (a = 5.657, b = 3.626, c = 5.967 Å), and is 8.2 Å thick, with its lowest 50% of atoms held and Si outermost. In rev-vdW-DF2 it had the lowest surface energy of 37 endings of 9 low-index faces that aren't polar, each in its smallest cell, at chemical potentials midway between those of the film's equilibria with its two neighbouring solids. In rev-vdW-DF2's tests of this slab with Cl, CO and an adatom, a finer k-mesh than the energies' moved an energy of adsorption by up to 0.02 eV (1.4%), and more held layers by 0.11 eV (9.7%), where the percentages are of those energies' mean size.", "method": "Plane-wave PAW DFT in our DFT code. rev-vdW-DF2 made the structures and vibrations, from starts that learned potentials proposed, and r²SCAN+rVV10, optB88-vdW and RPBE are single points on those structures. optB88-vdW is close kin to rev-vdW-DF2, so their agreement shows little, and RPBE has no dispersion, so it binds large fragments too weakly. A star marks what is adsorbed. Each fragment is alone in its cell on a clean face, where a film that grows is crowded and rough. Energies are electronic, with no zero-point energy unless they say so. The slab is Pt48Si48, with its lowest 48 atoms held, in a cell of 1.58 nm² by 27.5 Å, with a dipole correction. Its k-mesh is 2×2 shifted for structures and 2×2 shifted for energies, which are extrapolated from a Gaussian smearing of 0.2 eV. Each energy had a search for lower electronic states. rev-vdW-DF2's also tested for a magnet, and the other methods have spin only where it found one. Wavenumbers are with the slab held still, so by the reduced mass the stretch of a bond to one of its atoms is too low, by up to about half where that atom is much the lighter. Reactants and products are each at their lowest found, and apart, from runs that aren't among those timed here. For a metal complex that any cycle doses, a whole silane, H2, O2, O3 and N2O, that is only among the forms in which it lands from the gas. Free molecules and solids were relaxed in rev-vdW-DF2 too, in cells and meshes of their own, and each method has one cutoff for them and the slab. Atoms count as bonded within 1.22 times the sum of their covalent radii plus 0.1 Å, and hollows of different stacking aren't told apart.", "search": "The learned potential PET-MAD began 18 scans and 40 guesses with the bonds half made, and refined the lowest, which it also tried at 24 other places. Another learned potential climbed from 32 copies of the lowest tops. DFT tried 2 of the lowest paths, and a lower one may exist. Moves between sites and conformers are taken to be faster than the step. One calculator jumped between all these structures, which is the likely cause of any warning on its trajectory's energy.", "known_errors": ["Against 15 barriers of small molecules on Ru, Rh, Ir and NiAl, derived from measurements (three are those of functionals that match molecular beams, one of them RPBE), the mean absolute error was 0.41 eV (46% of the mean size) in rev-vdW-DF2, 0.50 (55%) in r²SCAN+rVV10, 0.35 (39%) in optB88-vdW and 0.16 (18%) in RPBE. On average rev-vdW-DF2 put the 7 from the gas 0.56 eV (77%) too low, the 5 splittings on the surface 0.29 eV (31%) too low and the 3 recombinations 0.28 eV (22%) too high. In rev-vdW-DF2, 29 differences between them of over 0.2 eV (0.87 on average) were 58% off, and 86% had the right sign. So rev-vdW-DF2 missed our pass mark (0.2 eV and 25%, with differences under 50% off and 85% right in sign). RPBE met it. Trends between faces are barely tested. No measured case had a halogen, a precursor or a large ligand, or was on Mo or a silicide.", "A random 162 steps were searched again on PET-MAD alone, about three times as hard and from another seed. In rev-vdW-DF2 its top was over 0.1 eV lower (about 14% of a typical barrier) in 24, and that much higher in 11. Only 10 of the lower ones were converged saddles that lead to the products, and those were at most 0.5 eV lower.", "As a test of the program alone, VASP made r²SCAN+rVV10 single points on the same structures for 1099 steps of smaller fragments without spin. Its barriers differed from our DFT code's by a mean 0.004 eV (0.6% of their mean size), and by at most 0.03."], "outcome": "The top is a saddle that was converged on DFT's forces, with a negative curvature along its mode. DFT relaxations from its two sides gave the structures before and after it. Those could stop at 0.05 eV/Å, so either may be a shelf and no true minimum.", "top_above_the_reactants_eV": {"rev-vdW-DF2": 0.54, "r²SCAN+rVV10": 0.62, "optB88-vdW": 0.5, "RPBE": 0.57, "range": "0.12 eV, 22% of their mean size (0.12 eV without RPBE)"}, "top_above_the_free_molecule_eV": {"rev-vdW-DF2": -1.35, "r²SCAN+rVV10": -1.65, "optB88-vdW": -1.4, "RPBE": 0.21, "range": "1.86 eV, 161% of their mean size (0.30 eV without RPBE)", "signs": "differ, but only by RPBE's"}, "reaction_energy_eV": {"rev-vdW-DF2": -1.74, "r²SCAN+rVV10": -1.88, "optB88-vdW": -1.72, "RPBE": -1.17, "range": "0.71 eV, 44% of their mean size (0.16 eV without RPBE)", "signs": "agree"}, "rates": {"about": "By transition-state theory, at kT/h over the highest in free energy of the top and the two sides, with no tunnelling, diffusion or count of equivalent paths. Where two fragments meet, a constant is per site, and is to be multiplied by both coverages. The adsorbate's atoms vibrate harmonically on a rigid slab, with imaginary modes and those under 50 cm⁻¹ raised to that, which understates the entropy of what is loosely bound.", "°C": [200, 300, 400], "forward": {"rev-vdW-DF2_zero_point_change_to_the_top_eV": -0.04, "rev-vdW-DF2_prefactor_over_the_top_at_300_°C_per_s": "1.2e+13", "log10_rate_constant_per_s": {"rev-vdW-DF2": [7.7, 8.7, 9.4], "r²SCAN+rVV10": [6.8, 8.0, 8.8], "optB88-vdW": [8.1, 9.0, 9.7], "RPBE": [7.3, 8.4, 9.1], "range": [1.3, 1.0, 0.9], "range_without_RPBE": [1.3, 1.0, 0.9]}}, "backward": {"rev-vdW-DF2_zero_point_change_to_the_top_eV": -0.04, "rev-vdW-DF2_prefactor_over_the_top_at_300_°C_per_s": "1.2e+13", "log10_rate_constant_per_s": {"rev-vdW-DF2": [-10.8, -6.6, -3.6], "r²SCAN+rVV10": [-13.2, -8.5, -5.3], "optB88-vdW": [-10.1, -6.0, -3.2], "RPBE": [-5.1, -1.9, 0.4], "range": [8.1, 6.6, 5.7], "range_without_RPBE": [3.1, 2.5, 2.1]}}, "from_the_gas": {"about": "Of an ideal gas that is trapped at every collision, and then either leaves or takes this step, on 15 sites a nm².", "collisions_per_site_and_s_at_10_Pa": [3700.0, 3300.0, 3100.0], "log10_chance_per_collision": {"rev-vdW-DF2": [0.0, 0.0, 0.0], "r²SCAN+rVV10": [0.0, 0.0, 0.0], "optB88-vdW": [0.0, 0.0, 0.0], "RPBE": [-9.4, -8.9, -8.5], "range": [9.4, 8.9, 8.5], "range_without_RPBE": [0.0, 0.0, 0.0]}}}, "in_rev-vdW-DF2": {"apart": {"cyclo[C(CH3)(SiI3)CHCHCHCH]*": "C to 1 Si (×2)", "cyclo[C(CH3)(SiI2)CHCHCHCH]*": "Si to 1 Pt; I to 1 Si; C to 1 Si (×2)", "I*": "I to 1 Si"}, "along_the_path": {"before": {"eV_against_the_top_on_the_structures_mesh": -0.14, "parting_Si6–I8_Å": 2.48, "bonded": "I to 1 Si; C to 1 Si (×2)"}, "top": {"eV_against_the_top_on_the_structures_mesh": 0.0, "parting_Si6–I8_Å": 2.88, "bonded": "I to 1 Si (×2); C to 1 Si (×2)"}, "after": {"eV_against_the_top_on_the_structures_mesh": -0.56, "parting_Si6–I8_Å": 3.98, "bonded": "Si to 1 Pt; I to 1 Si (×2); C to 1 Si (×2)"}}, "at_the_top": {"bonds_to_the_slab_Å": {"I8–Si(s)": [2.67], "I9–Si(s)": [2.62], "C10–Si(s)": [1.93], "C12–Si(s)": [1.97]}, "own_bonds_Å": {"C1–C5": 1.53, "C5–Si6": 1.98, "Si6–I7": 2.52, "Si6–I8": 2.88, "Si6–I9": 2.86, "C5–C10": 1.55, "C10–C12": 1.58, "C12–C14": 1.5, "C5–C16": 1.51, "C14–C16": 1.35}, "bader_charge_e": -1.47, "bader_charges_e": {"C1": 0.02, "C5": -0.54, "Si6": 1.16, "I7": -0.43, "I8": -0.22, "I9": -0.32, "C10": -0.63, "C12": -0.59, "C14": -0.03, "C16": -0.07}, "work_function_eV": {"clean": 5.07, "with_it": 4.82}, "largest_move_of_a_slab_atom_Å": 0.2, "wavenumbers_cm-1": "37i 25 29 36 47 55 66 77 88 98 115 151 171 193 225 276 291 302 351 397 427 542 582 672 747 755 843 894 920 939 996 1036 1045 1085 1120 1134 1138 1187 1253 1302 1359 1431 1438 1539 2817 2841 2914 2980 3018 3087 3107", "structure_Å": "C1 0.00 0.00 3.39; H2 0.37 -1.03 3.25; H3 0.58 0.66 2.72; H4 0.20 0.30 4.43; C5 -1.49 0.05 3.06; Si6 -2.33 1.80 3.44; I7 -1.82 2.23 5.88; I8 -4.73 2.68 2.13; I9 -0.56 3.84 2.51; C10 -1.79 -0.47 1.63; H11 -1.14 -1.37 1.55; C12 -3.27 -1.01 1.69; H13 -3.98 -0.17 1.56; C14 -3.34 -1.46 3.12; H15 -4.11 -2.12 3.50; C16 -2.38 -0.87 3.87; H17 -2.27 -0.99 4.95; Si(s) -6.11 3.42 -0.03; Si(s) -0.14 3.82 -0.08; Si(s) -1.44 0.39 -0.06; Si(s) -3.66 -2.00 0.03"}}, "notes": ["cyclo[C(CH3)(SiI3)CHCHCHCH]* is taken as it lands from the gas, with no full bond from its Si to the slab. A form with one may be much lower, and may be the one in which it lands on another face."], "run_times": ["a search for a fragment's poses with the learned potential PET-MAD (113 atoms): 1,467 s on 16 vCPUs (AMD EPYC).", "a search for a step's saddles with the learned potential PET-MAD (113 atoms): 1,568 s on 16 vCPUs (AMD EPYC).", "rev-vdW-DF2 search for a saddle and its ends in our DFT code, with the learned potential PET-MAD choosing the steps (113 atoms): 1,846 s on 16 vCPUs (Intel Xeon).", "rev-vdW-DF2 relaxation of a slab in our DFT code (96 atoms): 43 s on 16 vCPUs (AMD EPYC).", "rev-vdW-DF2 single point on a slab in our DFT code, with a search for lower electronic states, 3 runs (96 to 113 atoms): 36 to 480 s each on 16 vCPUs (AMD EPYC, Intel Xeon).", "r²SCAN+rVV10 single point on a slab in our DFT code, with a search for lower electronic states, 2 runs (96 to 113 atoms): 139 to 406 s each on 16 vCPUs (AMD EPYC, Intel Xeon).", "optB88-vdW single point on a slab in our DFT code, with a search for lower electronic states, 2 runs (96 to 113 atoms): 39 to 74 s each on 16 vCPUs (AMD EPYC, Intel Xeon).", "RPBE single point on a slab in our DFT code, with a search for lower electronic states, 2 runs (96 to 113 atoms): 25 to 64 s each on 16 vCPUs (AMD EPYC, Intel Xeon).", "searches for saddles and their ends with a learned potential, and not DFT (113 atoms): 39 s on one shared H100.", "rev-vdW-DF2 force constants of an adsorbate by finite differences in our DFT code, 3 runs (113 atoms): 843 to 1,172 s each on 16 vCPUs (AMD EPYC, Intel Xeon)."]}